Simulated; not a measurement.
{"formula": "Cu2InGaTe2Se2", "space_group": "C2", "property": "point defect", "of": {"defect": "Co on Cu's site", "site": ["Cu", "2b", 0, 0.2748, 0.5]}, "method": {"name": "DD-RSH-CAM supercell at one k-point, with the atoms held where r²SCAN+rVV10 left them after a search in PBEsol, and corrected for its size", "program": "VASP 6.6.1, with our DFT code for the band gap and the permittivities, and pydefect 0.10.1 for the correction", "known_error": "Only four levels of V to Ni in semiconductors were checked, which were 0.5 eV from measured ones on average and up to 1.2."}, "notes": ["Those differ slightly, which adds to the error of any difference between the runs, and can by itself fail a check.", "Charges from +4 to −2 were calculated, in a supercell of 48 atoms whose images lie 11.0 Å apart. There, at one mean-value k-point, away from Γ, VASP relaxed 38 defect structures with PBEsol, and then, with r²SCAN+rVV10, the best at each charge that the defect held. A relaxation stops, often at its first step in the second functional, once it is predicted to gain under 4 meV more in the first or 8 meV in the second, and that gain is counted. One that runs out of steps may have up to 50 meV left. The size correction (after Kumagai and Oba) uses a static permittivity of 12.0 to 12.6 by axis, from our DFT code's perturbation theory with r²SCAN. That functional gives this crystal a direct gap of only 0.38 eV, so the permittivity is a rough one, from a coarse k-mesh that avoids the points of high symmetry. Of two sites it is on the one that is lowest at a charge of +2, by 0.03 eV in PBEsol. Its other charges were started only there, and on another site its levels may differ.", "Where Co has a partly filled d or f shell, its levels are less sure, since its structures and spins come from semilocal functionals, and a hybrid too can misplace such a shell.", "Only the nearest neighbours are listed, so longer bonds may be left out.", "The remaining notes are on the crystal's structure and ground state.", "r²SCAN+rVV10 puts Cu's and Ag's filled d levels too high, so such a compound's gap is typically 0.6 to 1.1 eV too narrow, and can close.", "With spin–orbit coupling a gap in r²SCAN+rVV10 is usually too narrow, so it needn't be nearer the real one than the gap without."], "caution": "Some of these results are doubtful; see the notes after them.", "structure": {"cell": {"a": 8.336, "b": 11.744, "c": 5.893, "beta": 134.89}, "sites": [["Cu", "2a", 0, 0, 0], ["Cu", "2b", 0, 0.2748, 0.5], ["In", "2a", 0, 0.5055, 0], ["Ga", "2b", 0, 0.769, 0.5], ["Te", "4c", 0.2236, 0.1433, 0.9858], ["Se", "4c", 0.2354, 0.8826, 0.4725]], "relaxed_in": "r²SCAN+rVV10", "starting_structure": "a calculated one from the Materials Project"}, "values": {"host_band_gap_eV": 1.29, "stable_charges": [1, 0], "further_charges_may_be_stable": true, "transition_levels": [{"charges": "+1/0", "above_valence_band_eV": null, "below_conduction_band_eV": null}]}, "ground_state": {"method": "r²SCAN+rVV10", "program": "our DFT code", "energy_above_hull_meV_per_atom": 34, "magnetic_order": "none"}, "notes_on_the_results": {"notes": ["VASP then ran DD-RSH-CAM on three of the defect's structures and on the perfect cell, with the atoms held. Those are the states that were stable in r²SCAN or might become so, with any other spin that lay lowest in PBEsol but that neither of the two could hold, and the hybrid hasn't tested any other charge. The valence-band top is the perfect cell's highest level, moved by r²SCAN's step from its k-point to the true top, and the gap of 1.3 eV is DD-RSH-CAM's by our DFT code. These values leave out spin–orbit coupling, which narrows the ground state's gap by 0.11 eV. DD-RSH-CAM's share of exact exchange falls from 100% at short range to 9% at long range, which is the inverse of the crystal's electronic permittivity, and is half way between at 0.4 Å. In our tests DD-RSH-CAM gives Cu₂O its measured gap, but makes those of CuCl, CuBr and CuI 0.5 to 0.8 eV too wide.", "As the Fermi level rises through the gap, the defect's charge goes from +1 to 0. (+1/0) isn't settled: at a charge of 0, a further electron may well be held like the one before it, but this method can't show by how much. It isn't known whether the defect can turn negative.", "Counting from the valence-band top, the study from r²SCAN+rVV10's energies, in HSE06's gap of 1.0 eV, has (+1/0) at 0.45 eV. That puts (+1/0) 0.53 eV below HSE06's conduction-band bottom.", "At a charge of +1, with three unpaired electrons and 97% of the atoms' spin on one Co, it has 2 Se at 2.43 Å and 2 Te at 2.58 Å, where Cu had 2 Se at 2.45 Å and 2 Te at 2.55 Å.", "In DD-RSH-CAM some of the charge is in a band at a charge of +2, so that state is left out.", "These further numbers aren't settled. By DD-RSH-CAM's own states, at +2, +1 and 0, (+1/0) lies 0.41 eV inside the conduction band."]}, "run_times": {"this_property": ["Our DFT code, r²SCAN DFPT permittivity and Born charges with their ground state (8 atoms, 200 k-points, further k-points of its own for the field's response): 14 s on one H100 GPU.", "Our DFT code, RPA@r²SCAN dielectric matrix at one q-point with its ground state (8 atoms, 4 k-points, 853 empty bands, 150 eV screening cutoff): 33 s on 16 vCPUs (AMD EPYC).", "Our DFT code, DD-RSH-CAM single point (8 atoms, 75 k-points): 2.2 min on 16 vCPUs (AMD EPYC).", "Our DFT code, DD-RSH-CAM's screened stand-in single point with band energies (8 atoms, 75 k-points, bands at 2 k-points): 2.6 min on 16 vCPUs (AMD EPYC).", "Our DFT code, r²SCAN single point, 2 runs (8 atoms): 21 s (48 k-points) and 23 s (200 k-points) on 4 vCPUs.", "Our DFT code, r²SCAN single point with band energies (8 atoms, 128 k-points, bands at 180 k-points): 18 s on 16 vCPUs (AMD EPYC).", "Our DFT code, r²SCAN single point with band energies, 2 runs (8 atoms): 15 s (128 k-points, bands at 5 k-points) and 19 s (112 k-points, bands at 4 k-points) on 4 vCPUs.", "Our DFT code, HSE06 single point with band energies (8 atoms, 75 k-points, bands at 2 k-points): 2.3 min on 16 vCPUs (AMD EPYC).", "Our DFT code, HSE06 single point (8 atoms, 75 k-points): 77 s on 16 vCPUs (AMD EPYC).", "Our DFT code, r²SCAN DFPT permittivity and Born charges with their ground state (8 atoms, 45 k-points): 8.3 min on 4 vCPUs (Intel Xeon 6975P-C).", "Our DFT code, r²SCAN DFPT Γ-point phonons with their ground state (8 atoms, 45 k-points): 45 min on 4 vCPUs (Intel Xeon 6975P-C).", "pydefect, finite-size charge corrections, 40 runs: 2 to 3 s each on 4 vCPUs (AMD EPYC), summing to 87 s.", "Its runs, timed or not, include those on the perfect crystal, and the semilocal search for the defect's structures."]}}